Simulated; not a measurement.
{"formula": "La9InAl2", "space_group": "P4/mmm", "property": "Bader charges", "method": {"name": "r²SCAN, with Bader's analysis of the density", "program": "our DFT code", "known_error": "In our tests on over 100 crystals, our DFT code's and VASP's mean charges of an element differed by 0.01 e in the median, and by about 0.3 e at most, in perchlorates, where our DFT code's match a calculation with all the electrons."}, "notes": ["Sites are numbered by element in the order of the structure's list, and are given only where an element's atoms differ by 0.05 e or more.", "A Bader charge is not an oxidation state: in a salt it's usually smaller, and in an alloy it also counts how the atoms share the space.", "Our own script averages the atoms' charges, and gives any maximum of the density on a bond between two like atoms of a non-metal or metalloid to those atoms.", "Electrons between the atoms, as in an electride, count as an atom's unless the density has a maximum there."], "caution": "The crystal's structure or ground state is in some doubt; see the notes after the results.", "structure": {"cell": {"a": 5.016, "c": 15.084}, "sites": [["La", "1a", 0, 0, 0], ["La", "2e", 0, 0.5, 0.5], ["La", "2g", 0, 0, 0.3362], ["La", "4i", 0, 0.5, 0.1714], ["In", "1c", 0.5, 0.5, 0], ["Al", "2h", 0.5, 0.5, 0.3345]], "relaxed_in": "r²SCAN", "starting_structure": "a calculated one from the Alexandria database"}, "values": {"mean_charges_e": {"La": 0.55, "In": -1.69, "Al": -1.61}, "charges_of_unlike_sites_e": {"La1": 0.63, "La2": 0.53, "La3": 0.51, "La4": 0.55}, "mean_basin_volumes_Å3": {"La": 29.5, "In": 40.3, "Al": 36.7}}, "ground_state": {"method": "r²SCAN", "program": "our DFT code", "energy_above_hull_meV_per_atom": 29, "magnetic_order": "ferromagnetic", "kind_of_order_is_decided_in_this_method": false}, "notes_on_the_results": {"notes": ["The remaining notes are on the crystal's structure and ground state.", "The magnetic order is undecided, since the lowest states are too close to rank with confidence. DFT often gives a metal weak moments that the real one lacks, so this one's may not be real."]}, "run_times": {"this_property": ["Our DFT code, r²SCAN single point with Bader charges (12 atoms, 256 k-points, spin-polarised): 55 s on 16 vCPUs (AMD EPYC)."]}}